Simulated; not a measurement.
{"step": "Si–Si + H₂ → Si–H + H–Si", "site": "one of the stack's own Si–Si bonds", "place": "1.6 Å into the Si₀.₅Ge₀.₅ from interface 1, strained Si₀.₅Ge₀.₅(001) under SiO₂", "stack": "SiO₂ on strained Si₀.₅Ge₀.₅(001)", "series": ["the reactions of one bond (at Si89–Si104, one of the stack's own Si–Si bonds) in a stack of SiO₂ on strained Si₀.₅Ge₀.₅(001), by the reagent"], "model": "The clean cell has 208 atoms and is 10.9 × 10.9 Å in the plane. It repeats 18 Å of Si₀.₅Ge₀.₅ and 12 Å of amorphous SiO₂, with no vacuum. In the plane the Si₀.₅Ge₀.₅ has r²SCAN's lattice constant of Si (a = 5.444 Å). The alloy is ordered, but its atoms that bond to the film's anions are all Si, and so are those that bear H. Its band edges are those of a 16-atom cell, which in r²SCAN lay within 0.06 eV (about 10% of the gap) of the mean of six random 64-atom ones. The film is one small, fully bonded network of about 2.2 g/cm³, which stands in for the glass. The channel's atoms with one, two and three bonds to O number 2, 5 and 2 at interface 1, and 2, 5 and 0 at interface 2. The cell has the bonds of a model of SiO₂ on Si(001). That is one of 48 networks that were annealed by switching bonds under a model of springs, with six H atoms on chosen sorts of site. The learned potential PET-MAD relaxed the lowest, and r²SCAN chose among eight for a low energy, a clean gap, a small field in the channel and a usual density. The cell was aged until 47 anneals and pushes with PET-MAD proposed nothing that r²SCAN put 0.01 eV lower. r²SCAN then relaxed its atoms and its period. A real interface has many local structures, and this is only one. The disorder of so small a cell leaves a built-in field of about 0.5 V/nm in the film, in HSE06, which shifts its levels with depth.", "method": "Plane-wave PAW DFT in our DFT code, with waves that fade out about a cutoff of 510 eV and end at 561, the one k-point (¼, ¼, ¼) and 0.01 eV of Gaussian smearing. A model of springs sketched routes for this step, with its possible partners and the sides from which they meet. A learned potential followed those, and proposed 4 routes. The meta-GGA r²SCAN took a single point at each one's top, and relaxed the ends of each, with all atoms free in a fixed lattice. It ran a climbing-image nudged elastic band of five inner images on 2 of them, and the one with about the lowest top is given, with a preference for the named bonds and for low ends. The screened hybrid HSE06 then relaxed that route's ends and band again. The values in the double range-separated hybrid HISS are single points on HSE06's structures. The values in r²SCAN+rVV10 and the GGA RPBE are single points on r²SCAN's structures. The periodic images of each stage's fitted dipole are removed by this study's own model of layered dielectrics. Every functional's start, top and end were solved with a search for lower electronic states. This is one step at one site of one model, and another mechanism can be lower. The energies have no vibrations, tunnelling or temperature.", "known_errors": "Against 10 measured activation energies of H₂'s reaction with dangling bonds and of the H's loss, with zero-point terms, HSE06 was 0.35 eV off on average (16% of their size). That missed our marks, but beat predicting no change between like cases. The others' mean misses were: HISS 0.36 eV (17%), r²SCAN 0.39 eV (18%). At the Si and Ge of a channel, its barriers counted from H₂ in the gas were on average 0.33 eV too low (21%), and its energies to free an H atom 0.48 eV too high (18%). Some of the measured barriers count from H₂ dissolved in the oxide, which could move that first error by 0.1 eV (6%) either way. Those are all in Si, SiGe, SiC or SiO₂, and no other material's, passivant's or step's energy was checked. In 162 cases drawn at random, a wider search from another seed found a top over 0.1 eV lower in r²SCAN for 11, by up to 1.05 eV (65% of its barrier). In 124 cases, VASP's r²SCAN barrier on the same structures differed by 0.01 eV on average (0.9%).", "notes": ["In r²SCAN another route's start, with the reactants placed otherwise, lies 0.83 eV under this one's, so the barrier from there is that much higher."], "conventions": "The reaction energy is the end's less the start's. Each is this route's own local minimum, with the reactants or the products side by side, and their lowest form can lie well under it. Atoms keep their numbers in the clean stack, but for added ones and the site's own H, which follow those, and z runs across the layers. Each near atom is given in one periodic image, so a bond may cross the cell's edge. An IAO charge is an atom's charge in our DFT code's intrinsic atomic orbitals.", "bonds_in_HSE06": {"broken": ["Si89–Si104", "H209–H210"], "formed": ["Si89–H209", "Si104–H210"]}, "barrier_eV": {"HSE06": 1.69, "HISS": 1.87, "r²SCAN": 1.55, "r²SCAN+rVV10": 1.53, "RPBE": 1.46}, "reverse_barrier_eV": {"HSE06": 1.65, "HISS": 1.91, "r²SCAN": 1.57, "r²SCAN+rVV10": 1.54, "RPBE": 1.34}, "reaction_energy_eV": {"HSE06": 0.04, "HISS": -0.04, "r²SCAN": -0.02, "r²SCAN+rVV10": -0.01, "RPBE": 0.12}, "eV over the neutral site alone and H₂ in the gas": {"start": {"HSE06": 0.8, "HISS": 0.81, "r²SCAN": 0.81, "r²SCAN+rVV10": 0.71, "RPBE": 1.07}, "top": {"HSE06": 2.49, "HISS": 2.68, "r²SCAN": 2.36, "r²SCAN+rVV10": 2.24, "RPBE": 2.53}, "end": {"HSE06": 0.84, "HISS": 0.77, "r²SCAN": 0.79, "r²SCAN+rVV10": 0.7, "RPBE": 1.19}}, "agreement_of_the_functionals": {"spread_of_the_barrier": "0.41 eV, or 24% of HSE06's barrier", "all_give_the_reaction_energy_one_sign": false}, "paths": {"HSE06": {"distance_along_it_angstrom": [0.0, 0.76, 1.63, 2.51, 3.78, 4.71, 5.74], "uncorrected_energy_eV": [0.0, 0.3, 1.69, 1.44, 0.9, 0.23, 0.04], "lengths_angstrom": {"Si89–Si104": [2.35, 2.39, 2.65, 2.97, 3.05, 3.03, 3.16], "Si89–H209": [2.5, 2.18, 1.68, 1.53, 1.48, 1.49, 1.49], "Si104–H210": [2.44, 2.16, 1.73, 1.58, 1.52, 1.49, 1.46], "H209–H210": [0.76, 0.77, 1.38, 1.86, 2.0, 2.07, 2.14]}}, "r²SCAN": {"distance_along_it_angstrom": [0.0, 0.6, 1.64, 2.67, 3.64, 4.38, 5.68], "uncorrected_energy_eV": [0.0, 0.14, 1.55, 1.26, 0.88, 0.35, -0.02], "lengths_angstrom": {"Si89–Si104": [2.36, 2.38, 2.63, 3.0, 3.06, 3.04, 3.17], "Si89–H209": [2.51, 2.27, 1.69, 1.53, 1.48, 1.48, 1.49], "Si104–H210": [2.44, 2.28, 1.71, 1.57, 1.52, 1.5, 1.47], "H209–H210": [0.75, 0.76, 1.39, 1.88, 1.98, 2.03, 2.14]}}}, "hydrogen's_vibrations_in_r²SCAN": {"moving_atoms_with_all_others_held": ["H209", "H210"], "harmonic_modes_per_cm": {"start": [362, 443, 565, 598, 696, 4121], "top": ["496i", 661, 998, 1073, 1266, 1700], "end": [625, 693, 820, 1117, 2077, 2265], "H₂ in the gas": [4437]}, "zero_point_energy_to_add_eV": {"barrier": {"H": -0.067, "D": -0.048}, "top_over_H₂_in_the_gas": {"H": 0.08, "D": 0.06}, "reverse_barrier": {"H": -0.118, "D": -0.083}, "reaction_energy": {"H": 0.05, "D": 0.036}}}, "rates": {"about": "Estimates as (kT/h) exp(−barrier/kT), with any zero-point term above, and with no entropy or tunnelling. They are for atoms that already lie as at that end, so the supply of a reactant isn't in them. A barrier under 0.15 eV has none, nor has a path with no top between its ends, or an end that is held or that lies over a dip. The isotope ratio is from the harmonic partition functions of the modes above. An error of 0.1 eV is a factor of 18 at 125 °C, and of 6 at 400 °C.", "forward at 125 °C": {"log10_per_second": {"HSE06": -7.6, "HISS": -9.9, "r²SCAN": -5.9, "r²SCAN+rVV10": -5.6, "RPBE": -4.7}, "spread_in_decades": 5.2, "rate_over_that_with_D_for_every_moving_H": 2.8}, "forward at 400 °C": {"log10_per_second": {"HSE06": 1.0, "HISS": -0.4, "r²SCAN": 2.0, "r²SCAN+rVV10": 2.2, "RPBE": 2.7}, "spread_in_decades": 3.1, "rate_over_that_with_D_for_every_moving_H": 2.3}, "reverse at 125 °C": {"log10_per_second": {"HSE06": -6.5, "HISS": -9.8, "r²SCAN": -5.5, "r²SCAN+rVV10": -5.1, "RPBE": -2.5}, "spread_in_decades": 7.3, "rate_over_that_with_D_for_every_moving_H": 3.0}, "reverse at 400 °C": {"log10_per_second": {"HSE06": 1.7, "HISS": -0.3, "r²SCAN": 2.3, "r²SCAN+rVV10": 2.5, "RPBE": 4.0}, "spread_in_decades": 4.3, "rate_over_that_with_D_for_every_moving_H": 2.0}}, "electrons_in_HSE06": {"gap of Si₀.₅Ge₀.₅, eV": 0.74, "start": {"iao_charges": {"H209": 0.02, "H210": 0.01, "Si89": 0.49, "Si104": 1.01}}, "top": {"iao_charges": {"H209": -0.02, "H210": -0.25, "Si89": 0.64, "Si104": 1.06}}, "end": {"iao_charges": {"H209": -0.16, "H210": -0.16, "Si89": 0.69, "Si104": 1.14}}}, "ends_in_HSE06": {"start": [{"atom": "H209", "bonds_angstrom": {"H210": 0.756}}, {"atom": "H210", "bonds_angstrom": {"H209": 0.756}}, {"atom": "Si89", "bonds_angstrom": {"O107": 1.635, "Si83": 2.32, "Si104": 2.35, "Ge86": 2.364}, "bond_angles_degrees": [102.3, 103.5, 105.5, 110.6, 112.1, 121.5]}, {"atom": "Si104", "bonds_angstrom": {"O196": 1.649, "O144": 1.649, "Si96": 2.324, "Si89": 2.35}, "bond_angles_degrees": [103.6, 106.6, 107.8, 108.2, 109.3, 121.0]}], "end": [{"atom": "H209", "bonds_angstrom": {"Si89": 1.492}}, {"atom": "H210", "bonds_angstrom": {"Si104": 1.464}}, {"atom": "Si89", "bonds_angstrom": {"H209": 1.492, "O107": 1.618, "Si83": 2.271, "Ge86": 2.305}, "bond_angles_degrees": [95.4, 102.1, 107.5, 109.8, 115.9, 125.8]}, {"atom": "Si104", "bonds_angstrom": {"H210": 1.464, "O144": 1.649, "O196": 1.65, "Si96": 2.322}, "bond_angles_degrees": [98.3, 106.2, 107.4, 111.3, 112.8, 120.5]}]}, "near_atoms_in_HSE06_angstrom": {"start": {"H210": [0.28, -0.33, -0.41], "H209": [0.82, 0.2, -0.34], "Si104": [-1.04, 1.55, 0.39], "O196": [-0.49, 0.77, 1.73], "Si96": [-2.22, 0.03, -0.91], "O190": [1.53, -1.02, 1.75], "Si131": [0.17, -0.52, 2.47], "Si99": [2.25, -1.63, 0.41], "Ge88": [-0.87, -1.46, -2.26], "Si89": [0.45, 2.54, -1.13], "Ge91": [0.66, -2.83, -0.92], "O191": [-0.87, -1.78, 2.49], "Si92": [3.24, -0.04, -1.02], "Si83": [1.89, 1.26, -2.43], "O144": [-2.07, 2.73, 0.92], "Ge103": [-3.53, -1.02, 0.8], "Ge75": [0.48, -0.08, -3.76], "O107": [1.48, 3.58, -0.4], "H106": [3.47, 2.34, 1.05], "O197": [0.74, 3.92, 2.07], "Si87": [-3.56, 1.34, -2.32], "Ge86": [-0.87, 3.95, -2.5], "Si97": [1.21, 4.7, 0.74], "Si101": [-3.16, 3.86, 0.43], "Si78": [-2.25, 2.6, -3.82], "Si74": [3.28, 2.69, -3.68], "Ge73": [0.6, 5.42, -3.74]}, "top, those over 0.1 Å from the start": {"H210": [0.0, 0.0, 0.0], "H209": [0.41, 1.3, -0.22], "Si104": [-1.03, 1.31, 0.48], "O196": [-0.64, 0.81, 2.01], "Si89": [0.47, 2.59, -1.29], "O144": [-1.91, 2.7, 0.86], "Si101": [-3.06, 3.8, 0.44]}, "end, those over 0.1 Å from the start": {"H210": [0.31, 1.68, 0.67], "H209": [-0.62, 1.72, -1.26], "Si104": [-1.12, 1.36, 0.8], "O196": [-1.04, 0.45, 2.17], "Si96": [-2.17, 0.04, -0.79], "O190": [1.3, -0.92, 1.67], "Si131": [0.02, -0.71, 2.63], "Si99": [2.14, -1.58, 0.42], "Ge88": [-0.81, -1.36, -2.21], "Si89": [0.48, 2.68, -1.6], "O191": [-0.85, -2.08, 2.65], "Si83": [2.01, 1.31, -2.56], "O107": [1.2, 3.4, -0.34], "H106": [3.56, 2.37, 1.11], "Si87": [-3.47, 1.36, -2.28], "Ge86": [-0.87, 4.18, -2.7], "Si97": [1.12, 4.62, 0.71], "Si74": [3.4, 2.75, -3.75], "Ge73": [0.65, 5.58, -3.87]}}, "other_routes_in_r²SCAN": ["Its top lies 0.03 eV under the given one's, and in it Ge84–Si92 also breaks, Si89–H210 also forms, Si92–H209 also forms and Si89–H209 doesn't change as named."], "run_times": ["r²SCAN relaxation in our DFT code (208 atoms): 57 s on 16 vCPUs (AMD EPYC).", "r²SCAN single point with a search for lower states in our DFT code, 4 runs (208 to 210 atoms): 113 to 238 s each on 16 vCPUs (AMD EPYC, Intel Xeon).", "sketches of the reaction's routes from a model of springs: 5 s on 2 vCPUs (AMD EPYC).", "searches for saddles and their ends with a learned potential, and not DFT (210 atoms): 27 s on one shared H100.", "r²SCAN single point in our DFT code, 4 runs (210 atoms): 47 to 199 s each on 16 vCPUs (AMD EPYC, Intel Xeon).", "r²SCAN relaxation of a reaction's end in our DFT code, 8 runs (210 atoms): 69 to 206 s each on 16 vCPUs (AMD EPYC 9755, AMD EPYC 9R45, Intel Xeon, Intel Xeon 6975P-C, Intel Xeon Platinum 8259CL, Intel Xeon Platinum 8488C).", "r²SCAN elastic band in our DFT code, 2 runs (210 atoms): 1,060 to 1,852 s each on 16 vCPUs (Intel Xeon).", "HSE06 relaxation in our DFT code (208 atoms): 292 s on 16 vCPUs (AMD EPYC).", "HSE06 single point with a search for lower states in our DFT code (208 atoms): 31 s on one H200.", "HSE06 relaxation of a reaction's end in our DFT code, 2 runs (210 atoms): 398 to 793 s each on 16 vCPUs (Intel Xeon).", "HSE06 elastic band in our DFT code (210 atoms): 2,396 s on 32 vCPUs (Intel Xeon).", "HSE06 single point with a search for lower states in our DFT code, 3 runs (210 atoms): 543 to 681 s each on 32 vCPUs (AMD EPYC, Intel Xeon).", "HISS single point with a search for lower states in our DFT code, 3 runs (210 atoms): 1,102 to 1,464 s each on 32 vCPUs (AMD EPYC 9755).", "HISS single point with a search for lower states in our DFT code (208 atoms): 64 s on one H100.", "RPBE single point with a search for lower states in our DFT code, 4 runs (208 to 210 atoms): 84 to 239 s each on 16 vCPUs (AMD EPYC, Intel Xeon, Intel Xeon 6975P-C).", "r²SCAN+rVV10 single point with a search for lower states in our DFT code, 4 runs (208 to 210 atoms): 103 to 262 s each on 16 vCPUs (AMD EPYC, AMD EPYC 9755, Intel Xeon).", "r²SCAN displacements of hydrogen in our DFT code, 3 runs (210 atoms): 346 to 1,032 s each on 16 vCPUs (AMD EPYC, Intel Xeon)."]}